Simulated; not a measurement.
{"series": "added F (3/4 for each (1×1) cell), on bare fcc (100) faces of the class: metal", "what_changes": "the material, and with it the slab's cell and thickness", "about": "These values are gathered from the members' own records, and the series may have further members that aren't given here. A pair of members is compared in the methods that have both. The methods disagree on it if two put it in opposite orders, each by more than any stated margin, and it's otherwise too close to tell if one is within that margin. Signs are counted likewise. A percentage is null where the mean size is within the margin. Agreement between methods doesn't show that they're right.", "quantities": [{"quantity": "the mean energy of 1/2 F₂(g) → F(surface), in eV", "methods_and_checks": ["r²SCAN+rVV10, on the lowest structures that a search on learned potentials and DFT's relaxations found. A mean or a change counts from the starting surface. RPBE and rev-vdW-DF2 are single points on the r²SCAN+rVV10 structures and lattice, and of those only rev-vdW-DF2 has dispersion. The cell keeps the untreated lattice, so a modified layer can be strained. Energies have no zero-point, thermal or spin–orbit terms, and none is a barrier. Against measurements, r²SCAN+rVV10 overbound atoms on metals by a mean 12% of their bonds (28% for halogens), where RPBE erred by 5%, and its shifts of levels were off by 38%. Both missed our marks."], "members": [{"member": "bare Ag(100), at 9.0 per nm²", "note": "The added atoms lie on the surface, and break none of its back bonds.", "r²SCAN+rVV10": -2.84, "RPBE": -2.07, "rev-vdW-DF2": -2.44}, {"member": "bare Al(100), at 9.4 per nm²", "note": "Back bonds broken in the cell: 21. Added atoms that lie beneath a neighbour: 6. Atoms other than H, N, O, S and halogens that lie over 1.2 Å from the starting places that they best match: 3 Al (up to 2.9 Å; 3 lifted by over 1.5 Å, and at most 2.8).", "r²SCAN+rVV10": -4.78, "RPBE": -4.21, "rev-vdW-DF2": -4.53}, {"member": "bare Au(100), at 8.9 per nm²", "note": "Back bonds broken in the cell: 18. Added atoms that lie beneath a neighbour: 0. Atoms other than H, N, O, S and halogens that lie over 1.2 Å from the starting places that they best match: 3 Au (up to 1.9 Å; 3 lifted by over 1.5 Å, and at most 1.9).", "r²SCAN+rVV10": -1.99, "RPBE": -1.5, "rev-vdW-DF2": -1.76}, {"member": "bare Cu(100), at 11.8 per nm²", "note": "Back bonds broken in the cell: 4. Added atoms that lie beneath a neighbour: 0. Atoms other than H, N, O, S and halogens that lie over 1.2 Å from the starting places that they best match: 1 Cu (up to 1.6 Å; 1 lifted by over 1.5 Å, and at most 1.6). A structure with no broken back bond, and no added atom beneath a neighbour, is within 0.01 eV for each added atom, which is too near to rank.", "r²SCAN+rVV10": -3.12, "RPBE": -2.39, "rev-vdW-DF2": -2.74}, {"member": "bare Ir(100), at 10.2 per nm²", "note": "The added atoms lie on the surface, and break none of its back bonds.", "r²SCAN+rVV10": -2.85, "RPBE": -2.18, "rev-vdW-DF2": -2.56}, {"member": "bare Pd(100), at 9.9 per nm²", "note": "Back bonds broken in the cell: 11. Added atoms that lie beneath a neighbour: 0. Atoms other than H, N, O, S and halogens that lie over 1.2 Å from the starting places that they best match: 2 Pd (up to 1.8 Å; 2 lifted by over 1.5 Å, and at most 1.7). Its own record lists a doubt.", "r²SCAN+rVV10": -2.46, "RPBE": -1.82, "rev-vdW-DF2": -2.13}, {"member": "bare Rh(100), at 10.5 per nm²", "note": "The added atoms lie on the surface, and break none of its back bonds. Its own record lists a doubt.", "r²SCAN+rVV10": -2.94, "RPBE": -2.26, "rev-vdW-DF2": -2.64}], "agreement": {"margin": 0.03, "all methods": {"on_each_member's_sign": {"agree": 7, "disagree": 0}, "on_each_pair's_order": {"agree": 20, "disagree": 0, "too_close_to_tell": 1}}, "RPBE against r²SCAN+rVV10": {"on_each_member's_sign": {"agree": 7, "disagree": 0}, "on_each_pair's_order": {"agree": 20, "disagree": 0, "too_close_to_tell": 1}, "mean_difference": 0.65, "mean_absolute_difference_as_percent_of_the_mean_size": 21.7, "mean_absolute_difference_in_changes_between_members_as_percent_of_their_mean_size": 12.3}, "rev-vdW-DF2 against r²SCAN+rVV10": {"on_each_member's_sign": {"agree": 7, "disagree": 0}, "on_each_pair's_order": {"agree": 20, "disagree": 0, "too_close_to_tell": 1}, "mean_difference": 0.311, "mean_absolute_difference_as_percent_of_the_mean_size": 10.4, "mean_absolute_difference_in_changes_between_members_as_percent_of_their_mean_size": 8.3}}}, {"quantity": "the change of the work function, in eV", "methods_and_checks": [{"for": ["bare Ag(100), at 9.0 per nm²", "bare Ir(100), at 10.2 per nm²", "bare Rh(100), at 10.5 per nm²"], "about": "r²SCAN+rVV10, on the lowest structures that a search on learned potentials and DFT's relaxations found. A mean or a change counts from the starting surface. RPBE and rev-vdW-DF2 are single points on the r²SCAN+rVV10 structures and lattice, and of those only rev-vdW-DF2 has dispersion. The cell keeps the untreated lattice, so a modified layer can be strained. Energies have no zero-point, thermal or spin–orbit terms, and none is a barrier. Against measurements, r²SCAN+rVV10 overbound atoms on metals by a mean 12% of their bonds (28% for halogens), where RPBE erred by 5%, and its shifts of levels were off by 38%. Both missed our marks."}, {"for": ["bare Al(100), at 9.4 per nm²", "bare Au(100), at 8.9 per nm²", "bare Cu(100), at 11.8 per nm²", "bare Pd(100), at 9.9 per nm²"], "about": "r²SCAN+rVV10, on the lowest structures that a search on learned potentials and DFT's relaxations found. A mean or a change counts from the starting surface. RPBE and rev-vdW-DF2 are single points on the r²SCAN+rVV10 structures and lattice, and of those only rev-vdW-DF2 has dispersion. The cell keeps the untreated lattice, so a modified layer can be strained. Energies have no zero-point, thermal or spin–orbit terms, and none is a barrier. Against measurements, r²SCAN+rVV10 overbound atoms on metals by a mean 12% of their bonds (28% for halogens), where RPBE erred by 5%, and its shifts of levels were off by 38%. Both missed our marks. A rebuilt layer's shift of levels depends on the structure that its search ended in, which all the methods share. In 76 such layers a second search moved it by a mean 22% (0.24 eV) in r²SCAN+rVV10, and by up to 2 eV, with a change of sign. It moved 78 plain overlayers' shifts by a mean 4%, and seven of those by 0.05 to 0.5 eV."}], "members": [{"member": "bare Ag(100), at 9.0 per nm²", "r²SCAN+rVV10": 2.69, "RPBE": 2.58, "rev-vdW-DF2": 2.55}, {"member": "bare Al(100), at 9.4 per nm²", "r²SCAN+rVV10": 1.19, "RPBE": 1.19, "rev-vdW-DF2": 1.23}, {"member": "bare Au(100), at 8.9 per nm²", "r²SCAN+rVV10": 1.62, "RPBE": 1.56, "rev-vdW-DF2": 1.51}, {"member": "bare Cu(100), at 11.8 per nm²", "r²SCAN+rVV10": 1.98, "RPBE": 1.96, "rev-vdW-DF2": 2.01}, {"member": "bare Ir(100), at 10.2 per nm²", "r²SCAN+rVV10": 1.0, "RPBE": 0.89, "rev-vdW-DF2": 0.89}, {"member": "bare Pd(100), at 9.9 per nm²", "note": "Its own record lists a doubt.", "r²SCAN+rVV10": 1.89, "RPBE": 1.74, "rev-vdW-DF2": 1.65}, {"member": "bare Rh(100), at 10.5 per nm²", "note": "Its own record lists a doubt.", "r²SCAN+rVV10": 2.03, "RPBE": 1.87, "rev-vdW-DF2": 1.8}], "agreement": {"margin": 0.03, "all methods": {"on_each_member's_sign": {"agree": 7, "disagree": 0}, "on_each_pair's_order": {"agree": 20, "disagree": 1}}, "RPBE against r²SCAN+rVV10": {"on_each_member's_sign": {"agree": 7, "disagree": 0}, "on_each_pair's_order": {"agree": 20, "disagree": 1}, "mean_difference": -0.0871, "mean_absolute_difference_as_percent_of_the_mean_size": 4.9, "mean_absolute_difference_in_changes_between_members_as_percent_of_their_mean_size": 11.1}, "rev-vdW-DF2 against r²SCAN+rVV10": {"on_each_member's_sign": {"agree": 7, "disagree": 0}, "on_each_pair's_order": {"agree": 20, "disagree": 1}, "mean_difference": -0.109, "mean_absolute_difference_as_percent_of_the_mean_size": 7.3, "mean_absolute_difference_in_changes_between_members_as_percent_of_their_mean_size": 19.5}}}]}